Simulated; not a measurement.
{"formula": "Mg4PtSn", "space_group": "C2/c", "property": "optical response and colour of a metal", "method": {"name": "r²SCAN", "program": "dft", "known_error": "In our tests on 21 metals, its reflectance near 633 nm missed the measured one by 4 percentage points in the median, but by 19 to 28 in copper, TiN and AuAl₂, and in an earlier test by 38 in VN."}, "notes": ["The spectrum is that of independent particles, without local fields or spin–orbit coupling. The free electrons' damping isn't calculated, but taken as 0.1 eV. The transitions between bands are smeared by 0.1 eV, and their lifetimes, which would smooth peaks and dips, are left out.", "A reflectance is a flat surface's at normal incidence, and the colour is that of its mirror reflection in daylight. They and ε are means over polarisations. The film is free-standing and has that mean ε, and the sunlight is AM1.5G. The sphere is far smaller than the wavelength, and a value for a range is a mean over photon energy.", "The lowest plasmon is taken as the first energy at which ε₁ rises through zero with an ε₂ under 2, or under 5 if that zero is sharp. The strongest peak of energy loss can lie far higher. Over 8 eV ε₁ often grazes zero, so the plasmon can be many eV wide, and another zero could have counted. Its energy hasn't been tested against measurement."], "structure": {"cell": {"a": 7.958, "b": 12.558, "c": 5.534, "beta": 108.27}, "sites": [["Mg", "8f", 0.1082, 0.1693, 0.0473], ["Mg", "8f", 0.2149, 0.4273, 0.3682], ["Pt", "4e", 0, 0.0031, 0.25], ["Sn", "4e", 0, 0.6316, 0.25]], "relaxed_in": "r²SCAN", "starting_structure": "a calculated one from the Alexandria database"}, "values": {"unscreened_plasma_energy_of_free_electrons_eV": 3.72, "least_unscreened_plasma_energy_over_polarisations_eV": 3.25, "polarisation_of_plasmon_and_onset": "in the direction in which the crystal conducts best", "lowest_plasmon_eV": 11.51, "interband_onset_eV": null, "reflectance_percent": {"450 nm": 65, "550 nm": 64, "633 nm": 65, "650 nm": 65}, "permittivity_at_633_nm": {"ε1": -9.4, "ε2": 25}, "interband_ε2": {"0.5 eV": 76, "0.75 eV": 52, "1 eV": 38, "1.25 eV": 32, "1.5 eV": 32, "2 eV": 23, "3 eV": 12, "5 eV": 3.3}, "plasmonic_quality_−ε1/ε2_at_633_nm": 0.38, "colour_CIELAB": {"L*": 84, "a*": 2, "b*": -1, "C*": 2}, "sunlight_absorbed_by_an_opaque_piece_percent": 35, "daylight_through_a_10_nm_film_percent": 20, "width_of_hyperbolic_range_eV": 0.0, "absorption_of_a_small_sphere_in_water_um2_per_um3": {"400 to 700 nm": 14, "700 to 1350 nm": 4.2}, "mean_interband_ε2_from_800_to_2500_nm": 43}, "ground_state": {"method": "r²SCAN", "program": "dft", "energy_above_hull_meV_per_atom": 67, "magnetic_order": "none"}, "notes_on_the_results": {"notes": ["The free electrons' plasma energy is 3.72 eV (4.2 at 33° from a, 3.7 along b and 3.3 at 15° from c). The plasmon is given for light polarised in the direction in which the crystal conducts best. With the transitions between bands, the lowest plasmon lies at 11.51 eV, where that polarisation's ε₁ rises through zero and ε₂, with the free electrons' part, is 0.62.", "For light polarised in the direction in which the crystal conducts best, the ε₂ of the transitions between bands is already over 1 at 0.3 eV, the lowest energy that is looked at, so no onset is given. A clear window, in which it stays under 1 just above the plasmon, is looked for only where the plasmon lies under 5 eV.", "At 633 nm, depending on the polarisation, the reflectance runs from 62 to 69%, a contrast of 7 points.", "The absorption of a small sphere of it in water has no strong, clear peak between 0.5 and 5 eV, but rises to 159 μm² per μm³ by 5 eV. The sphere's plasmon needs ε₁ near −3.5 and a small ε₂.", "From 1.04 eV to 1.63 eV, ε₁ is negative for one polarisation and positive for another. But to count as hyperbolic it has to be larger in size than ε₂ in both, and no such range is 0.05 eV wide. Within that stretch it comes nearest at 1.32 eV, where ε is −7.2 + 29i nearly perpendicular to the bc plane and 5.8 + 31i at 3° from c."]}, "run_times": {"this_property": ["r²SCAN single point with independent-particle optics (12 atoms, 240 k-points, 159 bands, k·p interpolation between the k-points): 59 s on 16 vCPUs (AMD EPYC)."]}}